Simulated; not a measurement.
{"formula": "Ni5CuSb2", "space_group": "I4/mmm", "property": "orbital make-up of the electronic states", "method": {"name": "r²SCAN, with Löwdin's projections of the states", "program": "our DFT code", "known_error": "In our tests on 61 crystals, our DFT code and VASP agreed within 0.05 eV on a centre and 1 point on a share nine times in ten, but another choice of orbitals often changes a share by 10 to 60% of itself, and typically moves a centre by 0.1 eV, or by 0.3 for an early metal's d and 0.7 for a metal's p."}, "notes": ["Our DFT code projects the states on free atoms' orbitals, made orthogonal by Löwdin's method, and our own script averages over energy, so counts and shares are approximate.", "A shell's centre is the mean energy of the middle 80% of its filled states, over all its element's atoms, and its marks are the means around their 10% and 90% points. Its count includes its share of the bonds, so a formally empty shell has one too.", "Energies are from the Fermi level, and states are counted down to −12 eV, or −17 for Sb 5s and Sb 5p. A shell may have gaps between its marks, so its centre is a mean and needn't be a level. Weight in a distant band can pull a mark far out, and the centre too.", "Densities of states are of both spins, and are converged to about 5%, except beside narrow peaks and in dips. Those at the Fermi level are averaged over about 0.1 eV, so beside a steep edge they take in its tail.", "The rest of the states lies in shells that aren't named, such as most elements' outer s, or in no orbital, as between the atoms. Most metals' empty p shells aren't projected on, so their neighbours' counts and shares take in part of that weight.", "These states are calculated without spin–orbit coupling, which would split Sb 5p."], "caution": "The crystal's structure or ground state is in some doubt; see the notes after the results.", "values": {"filled_shells": {"Ni 3d": {"electrons_per_atom": 8.9, "centre_eV": -2.0, "lower_mark_eV": -3.9, "upper_mark_eV": -0.8}, "Cu 3d": {"electrons_per_atom": 9.7, "centre_eV": -3.51, "lower_mark_eV": -4.8, "upper_mark_eV": -2.0}, "Sb 5s": {"electrons_per_atom": 1.6, "centre_eV": -10.98, "lower_mark_eV": -12.7, "upper_mark_eV": -4.5}, "Sb 5p": {"electrons_per_atom": 3.6, "centre_eV": -5.32, "lower_mark_eV": -7.6, "upper_mark_eV": -1.9}}, "states_at_the_fermi_level_per_eV_per_atom": 0.76, "mean_states_per_eV_per_atom_in_ranges_from_the_fermi_level": {"−1.5 to 0 eV": 1.5, "−0.3 to 0 eV": 0.75, "0 to 0.3 eV": 0.74, "0 to 1.5 eV": 0.44}, "shares_at_the_fermi_level_percent": {"Ni 3d": 75, "Sb 5p": 16, "Cu 3d": 2, "Sb 5s": 2, "the rest": 6}, "states_at_the_fermi_level_per_eV_per_atom_of_its_element": {"Ni 3d": 0.91, "Cu 3d": 0.14, "Sb 5s": 0.046, "Sb 5p": 0.47}}, "structure": {"cell": {"a": 5.304, "c": 7.307}, "sites": [["Ni", "2a", 0, 0, 0], ["Ni", "8f", 0.25, 0.25, 0.25], ["Cu", "2b", 0, 0, 0.5], ["Sb", "4c", 0, 0.5, 0]], "relaxed_in": "r²SCAN", "starting_structure": "a calculated one from the Alexandria database"}, "ground_state": {"method": "r²SCAN", "program": "our DFT code", "energy_above_hull_meV_per_atom": 81, "magnetic_order": "ferromagnetic"}, "notes_on_the_results": {"notes": ["Within 1.5 eV of the Fermi level the density of states, per eV and atom and averaged over about 0.1 eV, is highest (3.15) at −1.45 eV. It stays above half of that from −2.83 to −0.98 eV, which reaches beyond those 1.5 eV. Within 1.5 eV of the Fermi level it is lowest (0.27) at the upper end of that range.", "The remaining notes are on the crystal's structure and ground state.", "DFT often gives a metal weak moments that the real one lacks, so this one's may not be real."]}, "run_times": {"this_property": ["Our DFT code, r²SCAN single point with density of states (8 atoms, 10×10×10 k-mesh, 18×18×18 k-mesh for the density of states, spin-polarised): 68 s on 16 vCPUs (Intel Xeon)."]}}